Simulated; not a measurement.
{"material": "amorphous Hf₅₇Sr₄₃ oxide", "nominal_atomic_percent": {"Hf": 22.18, "O": 61.09, "Sr": 16.73}, "how_its_cells_were_made": "The learned potential PET-MAD-S 1.6 cooled 6 melts of about 99 atoms (starting temperature 4300 to 4500 K) at 95 to 99 K/ps, with its pressure corrected to DFT's, to 45% of their starting temperature, and then to 300 K in a few ps. VASP, in r²SCAN+rVV10 without spin, then relaxed each glass's atoms and volume at 0 K. Springs kept the hot anions from pairing. So fast a quench leaves more disorder than a real glass has, and the composition may really crystallise or unmix.", "cells": 6, "density": {"method": "The volume that VASP's r²SCAN+rVV10 gave after the learned potential's quench.", "known_error": "It was 4% from the measured density (root mean square) in 45 oxide glasses and dense films.", "g_per_cm3": 7.11}, "thermal_conductivity": {"method": "Calculated by the harmonic theory of Allen and Feldman, in r²SCAN+rVV10 without spin, by our plane-wave PAW DFT code. That relaxed each cell's atoms again at its volume, to 0.003 eV/Å, and found its force constants by perturbation theory, at 500 eV and Γ. They were interpolated to 4×4×4 wavevectors, with the long-ranged forces of the Born charges. A mode's diffusivity sums its couplings to the others by the heat flux, and we gave that sum's delta function a Gaussian's standard deviation of 0.92 to 0.96 meV, which is four spacings of the lower half of the modes. The modes have Bose–Einstein statistics, and the structure is frozen at every temperature. Anharmonicity, the long free paths of sound waves, any electrons' heat and a film's interfaces are left out.", "known_error": "It usually reads low, and it failed its check on films. For about 55 bulk oxide glasses at room temperature, it gave a median 0.8 of the measured value, and 0.65 to 1.1 for eight in ten. About a quarter of those were measured as diffusivities, which we multiplied by our own heat capacities. For 19 oxide and nitride films the median was 0.8 too, but that range was 0.5 to 1.6, and it predicted the changes between one laboratory's films no better than assuming none. In–Zn and In–Ga–Zn oxides read 0.45 to 0.75, and no oxide of Hf or Zr could be checked. Other temperatures are nearly unchecked, and the cold values can be much lower still, as Si₃N₄'s was at 100 K.", "numerical_tests": "In tests on three to fourteen oxide cells each, other k-points, a higher cutoff or HSE06 moved the value at 300 K by under 2%. Twice the atoms moved Al₂O₃'s by 2%, and SiO₂'s by −1 ± 8%. VASP's force constants, with our own sum, agreed within 3% in two cells.", "cautions": ["Some of these results are doubtful; see the notes after them."], "at_300_k_w_per_m_k": 0.669, "its_standard_error_over_the_cells": 0.01, "by_cell_at_300_k_w_per_m_k": {"1": 0.711, "2": 0.637, "3": 0.673, "4": 0.688, "5": 0.65, "6": 0.652}, "thermal_diffusivity_at_300_k_mm2_per_s": 0.302, "by_temperature_w_per_m_k": {"100 K": 0.379, "150 K": 0.494, "200 K": 0.574, "250 K": 0.63, "300 K": 0.669, "400 K": 0.715, "500 K": 0.74, "600 K": 0.755}, "notes_on_the_results": {"cautions": ["In cell 4, some interpolated modes away from Γ are imaginary, and are left out."]}}, "minimum_thermal_conductivity": {"method": "Cahill and Pohl's formula, for comparison, with the speeds of sound from Voigt's averages of VASP's r²SCAN+rVV10 elastic constants. For those a learned potential proposed how the ions follow a strain.", "known_error": "For about 75 oxides and nitrides, the value at 300 K was a median 1.0 times the measured one, and 0.7 to 1.6 for eight in ten. Such cells' Young's moduli average about a fifth under the measured ones, so the speeds are probably a tenth low.", "longitudinal_and_transverse_speeds_km_per_s": [4.32, 2.28], "at_300_k_w_per_m_k": 0.76, "at_high_temperature_w_per_m_k": 0.82}, "thermodynamics": {"method": "Our harmonic sums over the same r²SCAN+rVV10 modes of our DFT code, at constant volume.", "known_error": "They weren't checked against measurements. They leave out anharmonicity, expansion, the glass transition and the configurational entropy.", "heat_capacity_j_per_g_k": {"100 K": 0.148, "150 K": 0.21, "200 K": 0.256, "250 K": 0.288, "300 K": 0.311, "400 K": 0.34, "500 K": 0.356, "600 K": 0.365}, "vibrational_entropy_at_300_k_j_per_k_and_mole_of_atoms": 23.3, "zero_point_energy_mev_per_atom": 59.3}, "vibrations": {"method": "Our sums over the same harmonic r²SCAN+rVV10 modes and Allen–Feldman diffusivities of our DFT code, with the cells pooled. A participation ratio is 1 where all atoms share a mode's energy equally.", "known_error": "They weren't checked against measurements. In four cells of various glasses, VASP's wavenumbers agreed within about 5 cm⁻¹ (root mean square). So small a cell describes the lowest band poorly, and overstates a localised mode's participation ratio.", "columns": ["per cent of the modes", "their mean diffusivity in mm²/s", "per cent of the conductivity at 300 K", "their mean participation ratio at Γ", "per cent of the infrared intensity at Γ, by the Born charges of every cell"], "by_wavenumber_per_cm": {"0 to 50": [2.7, 0.734, 8.1, 0.22, 0.2], "50 to 100": [10.8, 0.43, 19.1, 0.27, 1.1], "100 to 150": [12.8, 0.357, 18.3, 0.29, 2.2], "150 to 200": [10.5, 0.295, 12.2, 0.32, 3.8], "200 to 250": [8.2, 0.199, 6.2, 0.32, 5.2], "250 to 300": [7.3, 0.215, 5.6, 0.29, 12.6], "300 to 350": [7.1, 0.257, 6.2, 0.29, 18.5], "350 to 400": [6.7, 0.264, 5.6, 0.28, 12.4], "400 to 450": [6.5, 0.267, 5.2, 0.27, 11.5], "450 to 500": [6.0, 0.243, 4.0, 0.26, 8.8], "500 to 550": [5.8, 0.24, 3.5, 0.23, 8.5], "550 to 600": [5.0, 0.242, 2.8, 0.22, 7.7], "600 to 650": [3.2, 0.245, 1.6, 0.2, 3.8], "650 to 700": [2.9, 0.194, 1.0, 0.19, 1.2], "700 to 750": [2.8, 0.109, 0.5, 0.15, 1.2], "750 to 800": [1.3, 0.056, 0.1, 0.07, 0.7], "800 to 850": [0.4, 0.028, 0.0, 0.03, 0.4], "850 to 900": [0.1, 0.029, 0.0, 0.02, 0.1]}}, "dielectric_response": {"method": "Perturbation theory in r²SCAN+rVV10 by our DFT code, on a shifted 2×2×2 mesh, with the ions' part from the harmonic modes at Γ. One soft mode can dominate that part in a cell, so these are medians over every cell.", "known_error": "These weren't themselves checked against measurements. In 356 oxide cells both constants were a median 2% above those of a method in VASP, whose static constant erred by about 25% against measured oxides. That one was 1.6 to 1.8 times too high for five of nine films with much La or Zr, and only 0.4 to 0.6 of the four highest measured constants, those of Nb₂O₅, SrTa₂O₆, LaLuO₃ and a bismuth borate.", "electronic_dielectric_constant": 3.68, "static_dielectric_constant": 15.3, "mean_born_charges_e": {"Hf": 4.54, "O": -2.34, "Sr": 2.53}}, "run_times": ["r²SCAN+rVV10 relaxation, perturbation theory with a field and Allen–Feldman sums in our DFT code, 6 runs (98 to 100 atoms): 832 to 1,019 s each on 16 vCPUs (AMD EPYC)."]}